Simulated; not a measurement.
{"material": "amorphous Ta₅₈Nb₃₄Ti₈ oxide", "family": "optical oxide films and glasses", "design": {"base": "Ta", "second": "Ti", "second_percent": 8, "third": "Nb", "third_percent": 34, "fourth": null, "fourth_percent": 0}, "nominal_atomic_percent": {"Nb": 9.83, "O": 71.1, "Ta": 16.76, "Ti": 2.31}, "method": "One cell of this glass, which learned potentials quenched from the melt and DFT then relaxed. One cell's values scatter about the glass's. Springs kept the hot anions from pairing. So fast a quench leaves more disorder than a real glass has, and the composition may really crystallise or unmix. VASP then calculated the cells in r²SCAN+rVV10 at one k-point, without spin. A cell counts as relaxed if no force is over 0.15 eV/Å. A learned potential proposes how the ions follow a strain or a field, and directions in which it slides are pinned. That can leave one cell's modulus a fifth too high. The moduli are Voigt's averages, an upper bound. Neighbours are counted within 1.32 times the cation's usual distance to its three nearest anions, and their means are over the cations. The mean bond length averages each kind of bond's median. The formation energy is from the elements' crystals and molecules, whose runs had their own cutoff and k-meshes, with no correction. The electrons' responses are plain r²SCAN's. The spectrum is of independent electrons on a finer mesh, with the empty bands raised by HSE06's shift. Tauc's line is fitted where α is 30,000 to 200,000 per cm, and no gap is given where it ends well below the cells' lowest transitions. The index is at 633 nm, from ε∞ in a finite field, with that spectrum's dispersion.", "check_against_measurements": {"summary": "Against measurements on dense films and bulk glasses of oxides and oxynitrides, this method's mean error, and its root-mean-square error in a change, were: density 1% low and 5% (45 cases); Young's modulus 18% low and 21% (29 cases); index 1% high and 3% (34 cases); dielectric constant κ 3% low and 37% (76 cases); Tauc gap 13% low and 23% (31 cases, and 1 with no value). Over amorphous materials of all sorts, they were 1% high and 2% for 50 bond lengths, and 1% high and 13% for 53 coordination numbers. No formation energy or thermal conductivity was compared.", "properties": {"density": {"bar": "met", "least_change_taken_as_resolved": "12%"}, "Young's modulus": {"bar": "missed, with an error in a change of 21% (23% among films), against a bar of 11% and 64% for predicting no change", "least_change_taken_as_resolved": "26%"}, "refractive index": {"bar": "missed, with an error in a change of 4.1% among films, against a bar of 3.5% and 19% for predicting no change", "least_change_taken_as_resolved": "7%"}, "dielectric constant κ": {"bar": "missed, with an error in a change of 37% (45% among films), against a bar of 15% and 90% for predicting no change", "least_change_taken_as_resolved": "57%"}, "Tauc gap": {"bar": "missed, with an error in a change of 23%, against a bar of 9% and 39% for predicting no change", "least_change_taken_as_resolved": "26%"}, "mean bond length": {"bar": "missed, with an error in a change of 2.7% among films, against a bar of 2% and 22% for predicting no change", "least_change_taken_as_resolved": "4%"}, "mean coordination number": {"bar": "missed, with an error in a change of 13% (15% among films), against a bar of 10% and 69% for predicting no change", "least_change_taken_as_resolved": "17%"}}}, "atoms_in_the_cell": {"Nb": 10, "O": 69, "Ta": 16, "Ti": 2}, "density_g_per_cm3": 5.818, "youngs_modulus_gpa": 75.364, "mean_coordination": 5.571, "mean_bond_length_angstrom": 1.951, "formation_energy_ev_per_atom": -2.951, "static_dielectric_constant": 21.547, "refractive_index": 2.104, "tauc_gap_ev": 4.347, "bulk_modulus_gpa": 57.143, "shear_modulus_gpa": 29.435, "electronic_dielectric_constant": 4.216, "hse06_gap_between_levels_at_gamma_ev": 4.306, "failures": [], "structure_from_the_learned_potential": {"cubic_cell_side_angstrom": 11.333, "positions_angstrom": {"Nb": [[5.926, 5.752, 7.609], [8.15, 5.303, 1.471], [11.281, 6.667, 0.254], [2.954, 6.642, 10.03], [4.912, 9.696, 3.153], [7.282, 2.039, 6.2], [7.225, 3.279, 9.706], [2.404, 7.756, 6.804], [9.135, 8.425, 3.91], [4.915, 0.602, 8.281]], "O": [[3.766, 2.344, 4.223], [1.503, 9.502, 6.523], [1.301, 5.976, 6.56], [0.563, 4.923, 0.271], [5.606, 1.242, 6.665], [5.395, 3.505, 10.383], [8.891, 2.256, 9.51], [7.44, 10.839, 0.321], [6.9, 5.812, 5.924], [4.912, 5.157, 4.436], [8.64, 10.544, 8.878], [3.749, 4.192, 2.229], [10.573, 6.984, 9.871], [8.881, 3.058, 5.53], [11.327, 9.734, 9.558], [8.204, 6.674, 3.625], [4.11, 10.288, 4.742], [11.231, 8.719, 0.935], [2.638, 4.702, 8.869], [10.095, 0.19, 11.062], [8.294, 8.973, 2.3], [3.849, 6.447, 6.6], [10.485, 1.575, 3.76], [4.625, 0.485, 0.409], [7.258, 3.093, 7.691], [0.504, 0.075, 1.709], [1.364, 0.98, 4.989], [3.746, 1.898, 9.067], [8.155, 0.303, 6.348], [4.727, 6.605, 9.065], [4.704, 4.288, 7.284], [2.1, 10.473, 11.068], [6.435, 2.749, 4.666], [8.974, 8.795, 10.896], [3.292, 5.18, 11.241], [6.5, 1.238, 9.275], [3.333, 0.163, 7.151], [5.84, 2.47, 2.049], [7.45, 1.906, 0.128], [1.596, 10.107, 3.964], [2.197, 2.956, 6.535], [6.596, 8.581, 10.142], [8.016, 4.408, 11.234], [9.76, 6.335, 1.36], [4.625, 10.457, 9.591], [11.242, 4.464, 4.696], [6.385, 7.653, 7.547], [1.881, 7.284, 8.638], [10.751, 7.327, 4.281], [3.801, 8.793, 7.533], [2.466, 4.689, 4.798], [9.065, 3.94, 2.582], [6.111, 11.139, 2.864], [2.195, 7.561, 4.823], [9.189, 8.564, 7.521], [6.592, 4.963, 2.729], [7.139, 6.876, 0.956], [3.421, 9.868, 2.043], [10.205, 10.081, 3.875], [5.536, 9.24, 1.131], [8.053, 9.034, 5.262], [3.918, 8.335, 10.488], [6.211, 10.158, 7.691], [1.343, 5.825, 2.581], [5.557, 7.983, 3.748], [1.358, 3.043, 2.826], [1.754, 7.298, 0.005], [2.424, 2.815, 0.134], [7.054, 5.126, 8.937]], "Ta": [[5.293, 8.611, 8.782], [2.828, 4.709, 6.82], [8.454, 0.561, 10.243], [0.236, 11.273, 3.538], [9.949, 3.307, 4.08], [9.839, 8.693, 9.252], [3.527, 3.459, 10.117], [7.341, 8.704, 0.592], [2.475, 10.814, 5.641], [6.232, 0.868, 1.217], [0.972, 6.21, 4.412], [5.103, 3.524, 3.476], [2.026, 4.218, 1.541], [3.87, 10.02, 0.102], [6.396, 6.312, 4.186], [0.24, 10.316, 0.14]], "Ti": [[7.902, 9.95, 7.019], [2.108, 2.853, 4.654]]}}, "structure_relaxed_by_dft": {"cubic_cell_side_angstrom": 11.276, "positions_angstrom": {"Nb": [[6.113, 5.567, 7.687], [8.1, 5.342, 1.613], [11.213, 6.642, 0.245], [2.935, 6.596, 9.921], [4.87, 9.617, 3.162], [7.184, 2.132, 6.282], [7.255, 3.352, 9.775], [2.362, 7.758, 6.719], [9.051, 8.375, 3.877], [4.886, 0.576, 8.24]], "O": [[3.711, 2.296, 4.204], [1.461, 9.518, 6.434], [1.249, 5.977, 6.5], [0.554, 4.887, 0.25], [5.547, 1.231, 6.605], [5.395, 3.503, 10.312], [8.837, 2.301, 9.376], [7.44, 10.783, 0.273], [6.96, 5.63, 5.931], [4.871, 5.027, 4.544], [8.601, 10.44, 8.792], [3.739, 4.155, 2.22], [10.511, 6.916, 9.8], [8.898, 3.048, 5.792], [0.033, 9.653, 9.442], [8.061, 6.645, 3.56], [4.089, 10.263, 4.729], [11.22, 8.669, 0.929], [2.579, 4.708, 8.809], [10.076, 0.218, 10.87], [8.267, 8.931, 2.262], [3.771, 6.492, 6.432], [10.241, 1.514, 3.749], [4.615, 0.489, 0.399], [6.975, 3.37, 7.718], [0.385, 0.104, 1.652], [1.238, 1.04, 4.989], [3.765, 1.896, 9.009], [8.083, 0.389, 6.346], [4.74, 6.502, 8.959], [4.661, 4.334, 7.321], [2.115, 10.414, 11.018], [6.472, 2.742, 4.683], [8.988, 8.759, 10.828], [3.306, 5.152, 11.173], [6.531, 1.178, 9.143], [3.297, 0.178, 7.127], [5.889, 2.426, 2.075], [7.434, 1.892, 0.09], [1.65, 10.194, 3.857], [2.241, 2.967, 6.493], [6.598, 8.51, 10.028], [8.019, 4.342, 0.092], [9.734, 6.321, 1.416], [4.666, 10.371, 9.533], [0.032, 4.263, 4.725], [6.41, 7.486, 7.468], [1.852, 7.289, 8.552], [10.58, 7.163, 4.283], [3.769, 8.778, 7.476], [2.472, 4.7, 4.747], [8.945, 4.024, 2.829], [6.108, 11.032, 2.853], [2.068, 7.571, 4.734], [9.223, 8.548, 7.373], [6.454, 4.964, 2.762], [7.088, 6.838, 0.933], [3.4, 9.733, 2.022], [10.207, 9.953, 3.888], [5.529, 9.199, 1.089], [7.934, 9.004, 5.186], [3.92, 8.264, 10.362], [6.18, 10.034, 7.565], [1.305, 5.755, 2.559], [5.444, 7.899, 3.772], [1.341, 2.957, 2.755], [1.755, 7.231, 11.24], [2.408, 2.786, 0.094], [7.241, 5.249, 9.144]], "Ta": [[5.291, 8.493, 8.657], [2.847, 4.749, 6.752], [8.405, 0.573, 10.111], [0.182, 11.256, 3.49], [9.843, 3.245, 4.239], [9.809, 8.635, 9.13], [3.508, 3.465, 10.039], [7.339, 8.656, 0.529], [2.436, 10.846, 5.587], [6.231, 0.822, 1.216], [0.918, 6.147, 4.396], [5.053, 3.468, 3.456], [1.995, 4.172, 1.511], [3.904, 9.931, 0.086], [6.306, 6.244, 4.268], [0.251, 10.257, 0.084]], "Ti": [[7.887, 9.953, 6.938], [2.042, 2.877, 4.642]]}}, "run_times": ["melt and quench on the learned potential PET-MAD-S 1.6 (with VASP's single points, to correct its pressure), 6 runs (97 to 104 atoms): 3,975 to 5,383 s each on 4 vCPUs (Intel Xeon).", "r²SCAN+rVV10 relaxation in VASP, 6 runs (97 to 104 atoms): 926 to 2,372 s each on 16 vCPUs (AMD EPYC, Intel Xeon).", "r²SCAN response to a field in VASP, 4 runs (97 to 104 atoms): 1,418 to 3,994 s each on 16 vCPUs (AMD EPYC, Intel Xeon).", "r²SCAN response to a field in VASP (again, by damped steps, as the Born charges had missed their sum rule), 3 runs (97 to 104 atoms): 3,453 to 7,406 s each on 16 vCPUs (AMD EPYC, Intel Xeon).", "r²SCAN+rVV10 force constants in VASP, 4 runs (97 to 104 atoms): 690 to 1,052 s each on 16 vCPUs (AMD EPYC, Intel Xeon).", "r²SCAN+rVV10 elastic constants in VASP, 6 runs (97 to 104 atoms): 886 to 2,467 s each on 16 vCPUs (AMD EPYC, Intel Xeon).", "HSE06 levels in VASP, 4 runs (97 to 104 atoms): 327 to 375 s each on 16 vCPUs (AMD EPYC, Intel Xeon).", "r²SCAN optical spectrum in VASP, 4 runs (97 to 104 atoms): 496 to 1,027 s each on 16 vCPUs (AMD EPYC, Intel Xeon)."]}